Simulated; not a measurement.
{"formula": "C20H18Br2O4", "space_group": "P-1", "property": "orbital make-up of the electronic states", "method": {"name": "r²SCAN+rVV10, with Löwdin's projections of the states", "program": "our DFT code", "known_error": "In our tests on 61 crystals, our DFT code and VASP agreed within 0.05 eV on a centre and 1 point on a share nine times in ten, but another choice of orbitals often changes a share by 10 to 60% of itself, and typically moves a centre by 0.1 eV, or by 0.3 for an early metal's d and 0.7 for a metal's p."}, "notes": ["Our DFT code projects the states on free atoms' orbitals, made orthogonal by Löwdin's method, and our own script averages over energy, so counts and shares are approximate.", "A shell's centre is the mean energy of the middle 80% of its filled states, over all its element's atoms, and its marks are the means around their 10% and 90% points. Its count includes its share of the bonds, so a formally empty shell has one too.", "What a shell has below the lowest energy that is counted, as in the 2s bands of N, O and F, is left out, so its count can be short.", "Energies are from the valence-band top, and states are counted down to −12 eV. A shell may have gaps between its marks, so its centre is a mean and needn't be a level. Weight in a distant band can pull a mark far out, and the centre too.", "The shares of the highest filled and the lowest empty state are means over any states that are degenerate with them. Those within 0.3 eV can differ, since a flatter band nearby can outweigh that state.", "The rest of the states lies in shells that aren't named, such as most elements' outer s, or in no orbital, as between the atoms.", "These states are calculated without spin–orbit coupling, which would split Br 4p.", "The remaining notes are on the crystal's structure and ground state.", "In a crystal of molecules, the gap in r²SCAN+rVV10 was typically 35 to 45% narrower than by G₀W₀ in our tests."], "values": {"filled_shells": {"C 2p": {"electrons_per_atom": 2.7, "centre_eV": -4.68, "lower_mark_eV": -9.0, "upper_mark_eV": -0.9}, "H 1s": {"electrons_per_atom": 0.7, "centre_eV": -5.35, "lower_mark_eV": -9.6, "upper_mark_eV": -2.5}, "O 2p": {"electrons_per_atom": 4.4, "centre_eV": -3.59, "lower_mark_eV": -7.3, "upper_mark_eV": -0.9}, "Br 4p": {"electrons_per_atom": 5.1, "centre_eV": -1.67, "lower_mark_eV": -4.6, "upper_mark_eV": -0.8}}, "shares_within_0.3_eV_of_the_valence_band_top_percent": {"C 2p": 79, "Br 4p": 13, "O 2p": 5, "H 1s": 2, "the rest": 2}, "shares_within_0.3_eV_of_the_conduction_band_bottom_percent": {"C 2p": 76, "Br 4p": 9, "O 2p": 9, "H 1s": 1, "the rest": 5}, "shares_of_the_highest_filled_state_percent": {"C 2p": 79, "Br 4p": 14, "O 2p": 4, "H 1s": 1, "the rest": 2}, "shares_of_the_lowest_empty_state_percent": {"C 2p": 76, "O 2p": 10, "Br 4p": 7, "H 1s": 1, "the rest": 5}}, "structure": {"cell": {"a": 5.485, "b": 7.103, "c": 12.241, "alpha": 75.06, "beta": 80.67, "gamma": 81.32}, "sites": [["C", "2i", 0.0031, 0.0083, 0.0539], ["C", "2i", 0.0017, 0.2167, 0.7517], ["C", "2i", 0.1062, 0.812, 0.9072], ["C", "2i", 0.1104, 0.634, 0.328], ["C", "2i", 0.1265, 0.8531, 0.1401], ["C", "2i", 0.1862, 0.8416, 0.5735], ["C", "2i", 0.3549, 0.5541, 0.3023], ["C", "2i", 0.3742, 0.7766, 0.1166], ["C", "2i", 0.4642, 0.3896, 0.3883], ["C", "2i", 0.4876, 0.6277, 0.1961], ["H", "2i", 0.0052, 0.5777, 0.4097], ["H", "2i", 0.0007, 0.8693, 0.6177], ["H", "2i", 0.1934, 0.1597, 0.7302], ["H", "2i", 0.1954, 0.6976, 0.9702], ["H", "2i", 0.1769, 0.7973, 0.4956], ["H", "2i", 0.2275, 0.8414, 0.8265], ["H", "2i", 0.2842, 0.9715, 0.5535], ["H", "2i", 0.3211, 0.4311, 0.8242], ["H", "2i", 0.4791, 0.8334, 0.0347], ["O", "2i", 0.3095, 0.6836, 0.652], ["O", "2i", 0.3619, 0.325, 0.4837], ["Br", "2i", 0.1624, 0.3153, 0.1279]], "relaxed_in": "r²SCAN+rVV10", "starting_structure": "a measured one from the Crystallography Open Database"}, "ground_state": {"method": "r²SCAN+rVV10", "program": "our DFT code", "energy_above_hull_meV_per_atom": 208, "magnetic_order": "none"}, "notes_on_the_results": {"notes": ["The remaining notes are on the crystal's structure and ground state.", "Its volume ends 5% smaller than in the measured structure from which it began. The calculation leaves out thermal and zero-point expansion."]}, "run_times": {"this_property": ["Our DFT code, r²SCAN+rVV10 single point with density of states (44 atoms, 60 k-points, 440-point k-mesh for the density of states): 2.1 min on 16 vCPUs (Intel Xeon)."]}}